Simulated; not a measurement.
{"formula": "Ba2Ti2O5", "space_group": "P4/mmm", "property": "magnetic ground state among collinear orders", "method": {"name": "r²SCAN+U (U = 1.4 eV on Ti)", "program": "dft", "known_error": "On oxides and halides with a U in our tests, it told rightly whether a magnet has a net moment or is an antiferromagnet in 158 of 184, missed measured ordered moments by 0.3 μB on average, and gave an order to 10 of 11 that really have none. Its competing phases and elements may have used one too. Put on one zero, their energies agreed within 0.13 meV per atom in nine of ten, but about one magnetic run in fifty ended in another state."}, "notes": ["The moments are spins alone, and a site's is that within a sphere whose radius is about 0.4 of its atom's shortest bond.", "A label such as O1 counts that element's sites, in the structure's order.", "A U can give moments to a compound with one d electron that really has none, as it does the metal SrVO₃, and VO₂, whose ions really pair."], "caution": "Some of these results are doubtful; see the notes after them.", "values": {"magnetic_order": "antiferromagnetic", "kind_of_order_is_decided_in_this_method": true, "net_moment_μB_per_formula_unit": 0.0, "site_moments_μB": {"Ti": [0.38, -0.38], "O1": [0.04, -0.04], "O2": [0.04, -0.04]}, "list_of_orders": [{"order": "the ground state's order (spins opposed in none of the Ti–Ti pairs at 3.90 Å, none at 3.99 Å and all at 4.28 Å)", "energy_meV_per_magnetic_atom": -9.8}, {"order": "parallel spins", "energy_meV_per_magnetic_atom": 0}, {"order": "spins opposed in none of the Ti–Ti pairs at 3.90 Å, half at 3.99 Å and none at 4.28 Å", "energy_meV_per_magnetic_atom": 22}, {"order": "spins opposed in none of the Ti–Ti pairs at 3.90 Å, half at 3.99 Å and all at 4.28 Å", "energy_meV_per_magnetic_atom": 22}]}, "structure": {"cell": {"a": 3.981, "c": 8.2}, "sites": [["Ba", "1a", 0, 0, 0], ["Ba", "1b", 0, 0, 0.5], ["Ti", "2h", 0.5, 0.5, 0.2396], ["O", "1c", 0.5, 0.5, 0], ["O", "4i", 0, 0.5, 0.2575]], "relaxed_in": "r²SCAN+U (U = 1.4 eV on Ti)", "starting_structure": "a calculated one from the Open Quantum Materials Database"}, "ground_state": {"method": "r²SCAN+U", "program": "dft", "energy_above_hull_meV_per_atom": 60}, "notes_on_the_results": {"notes": ["By their coarse meshes of k-points, the list's energies can be several meV off.", "Another structure of this formula, one from the Materials Project in space group Imma, lies 12 meV per atom below the crystal.", "The lowest calculated mixture of competing phases rests on the fitted energy of Ti, with which that metal's compounds are usually off by 0.1 eV for each of its atoms, and seldom by over 0.3. Alloys and other metal-rich compounds of Ti are left out in r²SCAN+U, and one of them might lower the mixture.", "Spins are parallel out to 3.98 Å, and opposed in all of the Ti–Ti pairs at 4.27 Å and in none at 5.59 Å. The spins form (001) layers 3.9 to 4.3 Å apart, two up and two down. The pairs that O bridges at over 140° are Ti–O–Ti at 3.93 Å (180°) and 3.98 Å (172°), all parallel.", "This is the lowest state found from 13 collinear starts. The list's distances and energies, per Ti, are from rougher runs with fewer k-points, on the structure relaxed from parallel spins. With the two compared states relaxed and with the full k-points, this state lies 11.7 meV per Ti below parallel spins. The list leaves out further states, from +43 up.", "The electrons with a U may settle in several states, and this is the lowest that a search found in this cell.", "The crystal comes out as a metal with its U, which suits insulators: a U favours moments, and an order of charges or orbitals that would open a gap can be missed."]}}